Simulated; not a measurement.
{"formula": "Zn2O(SO4)", "space_group": "C2/m", "property": "orbital make-up of the electronic states", "method": {"name": "r²SCAN, with Löwdin's projections of the states", "program": "our DFT code", "known_error": "In our tests on 61 crystals, our DFT code and VASP agreed within 0.05 eV on a centre and 1 point on a share nine times in ten, but another choice of orbitals often changes a share by 10 to 60% of itself, and typically moves a centre by 0.1 eV, or by 0.3 for an early metal's d and 0.7 for a metal's p."}, "notes": ["Our DFT code projects the states on free atoms' orbitals, made orthogonal by Löwdin's method, and our own script averages over energy, so counts and shares are approximate.", "A shell's centre is the mean energy of the middle 80% of its filled states, over all its element's atoms, and its marks are the means around their 10% and 90% points. Its count includes its share of the bonds, so a formally empty shell has one too.", "What a shell has below the lowest energy that is counted, as in the 2s bands of N, O and F, is left out, so its count can be short.", "In our tests against measurement (in arXiv:1505.05245 and arXiv:2007.11150), r²SCAN put the d states of Zn and Cd 1.6 to 3.2 eV too high.", "Energies are from the valence-band top, and states are counted down to −12 eV, or −17 for Zn 3d. A shell may have gaps between its marks, so its centre is a mean and needn't be a level. Weight in a distant band can pull a mark far out, and the centre too.", "The shares of the highest filled and the lowest empty state are means over any states that are degenerate with them. Those within 0.3 eV can differ, since a flatter band nearby can outweigh that state.", "The remaining notes are on the crystal's structure and ground state.", "The gap in r²SCAN is typically 20 to 30% too narrow, by our tests."], "caution": "Some of these results are doubtful; see the notes after them.", "structure": {"cell": {"a": 9.685, "b": 6.172, "c": 7.626, "beta": 119.27}, "sites": [["Zn", "4e", 0.25, 0.25, 0], ["Zn", "4i", 0.0718, 0, 0.2184], ["S", "4i", 0.3886, 0, 0.6877], ["O", "4i", 0.1539, 0, 0.0294], ["O", "4i", 0.2811, 0, 0.4711], ["O", "4i", 0.3023, 0, 0.8028], ["O", "8j", -0.006, 0.3058, 0.7433]], "relaxed_in": "r²SCAN", "starting_structure": "a calculated one from the Open Quantum Materials Database"}, "values": {"filled_shells": {"Zn 3d": {"electrons_per_atom": 9.9, "centre_eV": -4.24, "lower_mark_eV": -5.4, "upper_mark_eV": -2.3}, "S 3p": {"electrons_per_atom": 1.2, "centre_eV": -6.72, "lower_mark_eV": -7.6, "upper_mark_eV": -3.5}, "O 2p": {"electrons_per_atom": 5.1, "centre_eV": -3.29, "lower_mark_eV": -7.5, "upper_mark_eV": -0.7}}, "shares_within_0.3_eV_of_the_valence_band_top_percent": {"O 2p": 74, "Zn 3d": 20, "the rest": 6}, "shares_within_0.3_eV_of_the_conduction_band_bottom_percent": {"O 2p": 4, "Zn 3d": 1, "the rest": 95}, "shares_of_the_highest_filled_state_percent": {"O 2p": 69, "Zn 3d": 24, "the rest": 7}, "shares_of_the_lowest_empty_state_percent": {"O 2p": 2, "Zn 3d": 1, "the rest": 97}}, "ground_state": {"method": "r²SCAN", "program": "our DFT code", "energy_above_hull_meV_per_atom": 14, "magnetic_order": "none"}, "notes_on_the_results": {"notes": ["The rest of the states lies in shells that aren't named, such as most elements' outer s, or in no orbital, as between the atoms. At the conduction-band bottom it is so large that the named shells are a poor description. Most metals' empty p shells aren't projected on, so their neighbours' counts and shares take in part of that weight."]}, "run_times": {"this_property": ["Our DFT code, r²SCAN single point with density of states (16 atoms, 6×6×6 k-mesh, 12×12×12 k-mesh for the density of states): 36 s on 16 vCPUs (AMD EPYC)."]}}